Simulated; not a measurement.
{"formula": "Ca2Ag5Au4", "space_group": "Fmmm", "property": "optical response and colour of a metal", "method": {"name": "r²SCAN", "program": "dft", "known_error": "In our tests on 21 metals, its reflectance near 633 nm missed the measured one by 4 percentage points in the median, but by 19 to 28 in copper, TiN and AuAl₂, and in an earlier test by 38 in VN."}, "notes": ["The spectrum is that of independent particles, without local fields or spin–orbit coupling. The free electrons' damping isn't calculated, but taken as 0.1 eV. The transitions between bands are smeared by 0.1 eV, and their lifetimes, which would smooth peaks and dips, are left out.", "A reflectance is a flat surface's at normal incidence, and the colour is that of its mirror reflection in daylight. They and ε are means over polarisations. The film is free-standing and has that mean ε, and the sunlight is AM1.5G. The sphere is far smaller than the wavelength, and a value for a range is a mean over photon energy.", "r²SCAN puts the filled d bands of Ag and Au too high, so any transitions from them begin too low, in a true metal by some tenths of an eV.", "The lowest plasmon is taken as the first energy at which ε₁ rises through zero with an ε₂ under 2, or under 5 if that zero is sharp. The strongest peak of energy loss can lie far higher."], "values": {"unscreened_plasma_energy_of_free_electrons_eV": 5.15, "least_unscreened_plasma_energy_over_polarisations_eV": 4.31, "polarisation_of_plasmon_and_onset": "along c", "lowest_plasmon_eV": 7.59, "interband_onset_eV": null, "reflectance_percent": {"450 nm": 56, "550 nm": 69, "633 nm": 72, "650 nm": 72}, "permittivity_at_633_nm": {"ε1": -12, "ε2": 12}, "interband_ε2": {"0.5 eV": 61, "0.75 eV": 36, "1 eV": 22, "1.25 eV": 20, "1.5 eV": 19, "2 eV": 10, "3 eV": 4.3, "5 eV": 4.1}, "plasmonic_quality_−ε1/ε2_at_633_nm": 1.1, "colour_CIELAB": {"L*": 87, "a*": -2, "b*": 11, "C*": 11}, "sunlight_absorbed_by_an_opaque_piece_percent": 31, "daylight_through_a_10_nm_film_percent": 41, "width_of_hyperbolic_range_eV": 0.0, "absorption_of_a_small_sphere_in_water_um2_per_um3": {"400 to 700 nm": 36, "700 to 1350 nm": 4.9}, "mean_interband_ε2_from_800_to_2500_nm": 29}, "structure": {"cell": {"a": 5.55, "b": 9.26, "c": 18.464}, "sites": [["Ca", "8i", 0, 0, 0.3643], ["Ag", "4a", 0, 0, 0], ["Ag", "8e", 0.25, 0.25, 0], ["Ag", "8f", 0.25, 0.25, 0.25], ["Au", "16m", 0, 0.16, 0.1281]], "relaxed_in": "r²SCAN", "starting_structure": "a calculated one from the Alexandria database"}, "ground_state": {"method": "r²SCAN", "program": "dft", "energy_above_hull_meV_per_atom": 97, "magnetic_order": "none"}, "notes_on_the_results": {"notes": ["The free electrons' plasma energy is 5.15 eV (4.3 along a, 4.8 along b and 6.2 along c). The plasmon is given for light polarised along c, where the crystal conducts best. With the transitions between bands, the lowest plasmon lies at 7.59 eV, where that polarisation's ε₁ rises through zero and ε₂, with the free electrons' part, is 1.4. By axis, the lowest plasmons are: none under 8 eV (a zero at 3.53 eV is too damped) along a, 7.99 eV (a zero at 3.16 eV is too damped) along b and 7.59 eV along c.", "Up to 8 eV, the mean ε₂ of the transitions between bands has a local peak of 5.8 at 3.8 eV. For light polarised along c, the ε₂ of the transitions between bands is already over 1 at 0.3 eV, the lowest energy that is looked at, so no onset is given. A clear window, in which it stays under 1 just above the plasmon, is looked for only where the plasmon lies under 5 eV.", "At 633 nm, by axis, ε is −12 + 14i along a, −8.2 + 14i along b and −17 + 6.0i along c. Depending on the polarisation, it reflects 69% along a, 62% along b and 86% along c, a contrast of 23 points by the unrounded values.", "Between 0.5 and 5 eV, a small sphere of it in water absorbs with its most prominent peak at 2.96 eV, where its cross-section for each volume is 73 μm² per μm³ and ε is −3.5 + 3.0i for the polarisation that absorbs most. The sphere's plasmon needs ε₁ near −3.5 and a small ε₂.", "From 3.17 eV to 4.17 eV, ε₁ is negative for one polarisation and positive for another, and that is the widest of several such stretches. But to count as hyperbolic it has to be larger in size than ε₂ in both, and no such range is 0.05 eV wide. Within that stretch it comes nearest at 3.47 eV, where ε is −0.27 + 5.4i along a, 1.4 + 5.7i along b and −1.5 + 6.1i along c."]}, "run_times": {"this_property": ["r²SCAN single point with independent-particle optics (11 atoms, 256 k-points, 175 bands, k·p interpolation between the k-points): 5.3 min on 4 vCPUs (Intel Xeon)."]}}